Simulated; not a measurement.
{"formula": "KRh2SbP", "space_group": "I4mm", "property": "electric field gradients and quadrupole couplings", "method": {"name": "r²SCAN", "program": "dft", "known_error": "In our tests on 74 crystals, 83 quadrupole couplings of various elements lay typically 10% from the measured ones, and within 25% four times in five, though small ones can be far off."}, "notes": ["The gradients are for atoms at rest. Vzz is the tensor's principal value of largest size. A coupling is the size of eQVzz/h, for the isotope's tabulated quadrupole moment Q (Stone, IAEA, INDC(NDS)-0833, 2021).", "Spin–orbit coupling is left out, which can move the gradients at and beside Sb. In our tests it moved some heavy elements' by next to nothing, and Bi's in Bi₂Se₃ by over half."], "caution": "Some of these results are doubtful; see the notes after them.", "structure": {"cell": {"a": 4.006, "c": 14.141}, "sites": [["K", "2a", 0, 0, 0], ["Rh", "4b", 0, 0.5, 0.2166], ["Sb", "2a", 0, 0, 0.3356], ["P", "2a", 0, 0, 0.6378]], "relaxed_in": "r²SCAN", "starting_structure": "a calculated one from the Open Quantum Materials Database"}, "values": {"sites": {"K": {"Vzz_1e21_V_per_m2": -1.08, "asymmetry": 0.0, "isotope": "39K", "quadrupole_coupling_size_MHz": 1.57, "highest_NQR_line_MHz": 0.787}, "Rh": {"Vzz_1e21_V_per_m2": 3.01, "asymmetry": 0.45}, "Sb": {"Vzz_1e21_V_per_m2": -14.1, "asymmetry": 0.0, "Vzz_axis": "along c", "isotope": "121Sb", "quadrupole_coupling_size_MHz": 185, "highest_NQR_line_MHz": 55.6}, "P": {"Vzz_1e21_V_per_m2": -2.05, "asymmetry": 0.0}}}, "ground_state": {"method": "r²SCAN", "program": "dft", "energy_above_hull_meV_per_atom": 8, "magnetic_order": "none"}, "notes_on_the_results": {"notes": ["By Löwdin's projections, Sb's p orbital along the axis of Vzz holds 1.27 electrons, and the two across it 1.14 each on average. These counts move charge from anions to cations, so they compare only between sites with like neighbours, and to about 0.03 electron. In our tests an imbalance of under 0.2 electron followed the gradient poorly.", "At K, Rh and P, a coarser mesh of k-points may change the gradient by up to a quarter, or by 0.04 × 10²¹ V/m² where it is small."]}, "run_times": {"this_property": ["r²SCAN single point with electric field gradients, 2 runs (5 atoms): 15 s (1,728 k-points) and 20 s (3,200 k-points) on 4 vCPUs (AMD EPYC).", "r²SCAN single point (5 atoms, 800 k-points): 14 s on 4 vCPUs (AMD EPYC).", "Together these used 3.3 vCPU-minutes."]}}